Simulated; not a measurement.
{"formula": "Zr4SbN2S", "space_group": "P-6m2", "property": "optical response and colour of a metal", "method": {"name": "r²SCAN", "program": "dft", "known_error": "In our tests on 21 metals, its reflectance near 633 nm missed the measured one by 4 percentage points in the median, but by 19 to 28 in copper, TiN and AuAl₂, and in an earlier test by 38 in VN."}, "notes": ["The spectrum is that of independent particles, without local fields or spin–orbit coupling. The free electrons' damping isn't calculated, but taken as 0.1 eV. The transitions between bands are smeared by 0.1 eV, and their lifetimes, which would smooth peaks and dips, are left out.", "A reflectance is a flat surface's at normal incidence, and the colour is that of its mirror reflection in daylight. They and ε are means over polarisations. The film is free-standing and has that mean ε, and the sunlight is AM1.5G. The sphere is far smaller than the wavelength, and a value for a range is a mean over photon energy.", "The lowest plasmon is taken as the first energy at which ε₁ rises through zero with an ε₂ under 2, or under 5 if that zero is sharp. The strongest peak of energy loss can lie far higher. Over 8 eV ε₁ often grazes zero, so the plasmon can be many eV wide, and another zero could have counted. Its energy hasn't been tested against measurement."], "values": {"unscreened_plasma_energy_of_free_electrons_eV": 3.84, "least_unscreened_plasma_energy_over_polarisations_eV": 2.97, "polarisation_of_plasmon_and_onset": "across c", "lowest_plasmon_eV": 18.56, "interband_onset_eV": null, "reflectance_percent": {"450 nm": 52, "550 nm": 57, "633 nm": 61, "650 nm": 62}, "permittivity_at_633_nm": {"ε1": -6.3, "ε2": 22}, "interband_ε2": {"0.5 eV": 50, "0.75 eV": 46, "1 eV": 32, "1.25 eV": 31, "1.5 eV": 30, "2 eV": 21, "3 eV": 12, "5 eV": 7.1}, "plasmonic_quality_−ε1/ε2_at_633_nm": 0.29, "colour_CIELAB": {"L*": 80, "a*": 2, "b*": 5, "C*": 6}, "sunlight_absorbed_by_an_opaque_piece_percent": 41, "daylight_through_a_10_nm_film_percent": 26, "width_of_hyperbolic_range_eV": 0.0, "absorption_of_a_small_sphere_in_water_um2_per_um3": {"400 to 700 nm": 18, "700 to 1350 nm": 4.4}, "mean_interband_ε2_from_800_to_2500_nm": 37}, "structure": {"cell": {"a": 3.447, "c": 12.599}, "sites": [["Zr", "2g", 0, 0, 0.3565], ["Zr", "2h", "1/3", "2/3", 0.1735], ["Sb", "1a", 0, 0, 0], ["N", "2i", "2/3", "1/3", 0.2656], ["S", "1d", "1/3", "2/3", 0.5]], "relaxed_in": "r²SCAN", "starting_structure": "a calculated one from the Open Quantum Materials Database"}, "ground_state": {"method": "r²SCAN", "program": "dft", "energy_above_hull_meV_per_atom": 110, "magnetic_order": "none"}, "notes_on_the_results": {"notes": ["The free electrons' plasma energy is 3.84 eV (4.2 across c and 3.0 along c). The plasmon is given for light polarised across c, where the crystal conducts best. That polarisation's ε₁ first rises through zero at 0.57 eV, but with an ε₂ of 53 that is too damped to count as a plasmon. The lowest zero that is sharp, or has little loss, is the plasmon at 18.56 eV.", "For light polarised across c, the ε₂ of the transitions between bands is already over 1 at 0.3 eV, the lowest energy that is looked at, so no onset is given. A clear window, in which it stays under 1 just above the plasmon, is looked for only where the plasmon lies under 5 eV.", "At 633 nm, by axis, ε is −11 + 23i across c and 2.5 + 21i along c. Depending on the polarisation, it reflects 66% across c and 53% along c, a contrast of 13 points.", "Between 0.5 and 5 eV, a small sphere of it in water absorbs with its most prominent peak at 4.12 eV, where its cross-section for each volume is 54 μm² per μm³ and ε is −3.1 + 7.8i for the polarisation that absorbs most. The sphere's plasmon needs ε₁ near −3.5 and a small ε₂.", "From 1.24 eV to 3.34 eV, ε₁ is negative for one polarisation and positive for another, and that is the widest of several such stretches. But to count as hyperbolic it has to be larger in size than ε₂ in both, and no such range is 0.05 eV wide. Within that stretch it comes nearest at 2.36 eV, where ε is −6.2 + 13i across c and 5.7 + 18i along c."]}, "run_times": {"this_property": ["r²SCAN single point with independent-particle optics (8 atoms, 676 k-points, 101 bands, k·p interpolation between the k-points): 2.0 min on 4 vCPUs (Intel Xeon)."]}}